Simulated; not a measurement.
{"formula": "SnAs2Te4", "space_group": "R-3m", "property": "refractive index and optical absorption", "method": {"name": "r²SCAN with spin–orbit coupling, by independent particles, with the shift that would give HSE06's gap without the coupling, and without excitons, local fields or phonons", "program": "dft", "known_error": "In our tests it missed 15 measured gaps of compounds of Tl, Pb or Bi by 0.4 eV on average, mostly too low, and eight refractive indices were 4% too high."}, "notes": ["Each transition is smeared by 0.1 eV, which limits how well an onset is placed.", "Local fields would lower the index and the absorption most for light polarised perpendicular to its layers. In our tests on four layered semiconductors, that index less the one within the layers was 0.2 to 0.6 too high, so a large birefringence may be half the real one, and a small one many times too small or of the wrong sign.", "The remaining notes are on the crystal's structure and ground state.", "The ground state's two gaps alone don't show whether spin–orbit coupling has inverted the bands.", "With spin–orbit coupling a gap in r²SCAN+rVV10 is usually too narrow, unless the bands are inverted, so it needn't be nearer the real one than the gap without."], "caution": "The crystal's structure or ground state is in some doubt; see the notes after the results.", "structure": {"cell": {"a": 4.167, "c": 40.628}, "sites": [["Sn", "3a", 0, 0, 0], ["As", "6c", 0, 0, 0.4265], ["Te", "6c", 0, 0, 0.1304], ["Te", "6c", 0, 0, 0.2852]], "relaxed_in": "r²SCAN+rVV10", "starting_structure": "a calculated one from the Alexandria database"}, "values": {"refractive_index_at_long_wavelengths": 7.77, "electronic_permittivity": 60.4, "refractive_index_at_589_nm": 4.24, "refractive_index_at_589_nm_by_polarisation": {"across c": 4.07, "along c": 4.58}, "birefringence_at_long_wavelengths": 0.765, "birefringence_at_589_nm": 0.503, "abbe_number": null, "onset_of_direct_absorption_at_1_per_μm_eV": 0.46, "onset_above_band_gap_eV": 0.2, "onset_of_direct_absorption_at_10_per_μm_eV": 0.63, "direct_absorption_at_589_nm_per_μm": 120, "efficiency_of_an_ideal_solar_cell_0.5_μm_thick_by_direct_absorption_percent": 3.3}, "ground_state": {"method": "r²SCAN+rVV10", "program": "dft", "energy_above_hull_meV_per_atom": 30, "magnetic_order": "none"}, "notes_on_the_results": {"notes": ["Every transition is moved up by 0.16 eV, which without the coupling would make the least direct gap 0.50 eV, as in HSE06. The coupling narrows r²SCAN's least direct gap by 0.04 eV, to 0.30 eV, which the shift makes 0.46 eV. It narrows r²SCAN's band gap by 0.16 eV, and the same change turns the 0.42 eV in HSE06 into 0.26 eV.", "Up to 7 eV, the mean ε₂, smoothed, has a peak of 89 at 1.4 eV.", "Light of 589 nm lies above the direct gap, so the index there is the real part of a complex one, which we haven't tested and which can change fast with the wavelength. The mean index doesn't rise from 656 nm to 486, where it is 4.57 and 2.73, so it has no Abbe number.", "Sunlight (AM1.5G) offers 69.0 mA/cm² above the band gap of 0.26 eV, of which a film 500 nm thick on a mirror, with no reflection at its front, absorbs 66.7 by direct transitions. With only the radiative loss of a perfect absorber with that gap, a film's efficiency would be 3.3%.", "Without the coupling, by the same functional and shift, absorption would reach 1 per μm at 0.50 eV, which is 0.08 eV above its band gap of 0.42 eV; at 589 nm the absorption would be 119 per μm and the index 4.55; a film's efficiency would be 10.8%.", "The onsets share the error of HSE06's gap. In our tests on 27 semiconductors to which it gave under 1 eV, HSE06 missed the measured gap by 0.2 eV on average.", "The remaining notes are on the crystal's structure and ground state.", "In r²SCAN+rVV10, a gap as narrow as this crystal's is often half the real one, or less."]}, "run_times": {"this_property": ["r²SCAN single point, 2 runs (7 atoms): 6 s (64 k-points) and 7 s (196 k-points) on 4 vCPUs (AMD EPYC).", "r²SCAN single point with band energies, 5 runs (7 atoms, 128 k-points): from 9 s (bands at 11 k-points) to 23 s (bands at 90 k-points) on 4 vCPUs (AMD EPYC), summing to 77 s.", "HSE06 single point with band energies, 4 runs (7 atoms, 100 k-points): from 26 s (bands at 12 k-points) to 44 s (bands at 11 k-points) on 16 vCPUs (AMD EPYC), summing to 2.2 min.", "r²SCAN+SOC single point with band energies (7 atoms, 100 k-points, with a search for the band edges over many further k-points): 14 s on 16 vCPUs (AMD EPYC).", "r²SCAN+SOC ground state and band symmetries (7 atoms, 6×6×6 k-mesh): 34 s on 16 vCPUs (AMD EPYC).", "r²SCAN+SOC single point with independent-particle optics (7 atoms, 256 k-points, 6,912-point k-mesh for the optics, 74 empty bands): 41 min on 16 vCPUs (AMD EPYC).", "r²SCAN single point with independent-particle optics (7 atoms, 256 k-points, 6,912-point k-mesh for the optics, 37 empty bands): 2.0 min on 16 vCPUs (AMD EPYC).", "r²SCAN single point with independent-particle optics (7 atoms, 169 k-points, 37 empty bands): 8.4 min on 4 vCPUs (AMD EPYC).", "Together these used 13 vCPU-hours."]}}